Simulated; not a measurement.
{"formula": "HfV2", "space_group": "I4_122", "property": "relaxed structure and ground state", "method": {"name": "r²SCAN+D4", "program": "dft", "in_general": "The crystal is relaxed with density functional theory in a plane-wave PAW code, using r²SCAN+D4, with spin. That is r²SCAN, a meta-GGA functional, with the D4 correction for dispersion forces. DFT starts from a learned potential's guess (PET-MAD or PET-OMat) where that lies near the starting structure, and from the starting structure too where the guess goes far. A few collinear magnetic orders are tried wherever a moment survives, and the relaxation keeps the starting symmetry unless such an order lowers it. All this is at 0 K, for perfectly ordered crystals, without zero-point energy, spin–orbit coupling or a Hubbard U. D4 adds an attraction between pairs of atoms, whose strength goes by their elements, their numbers of neighbours and their estimated charges, and a term for triples. For many elements the pairs' strength can change abruptly with the number of neighbours, which put steps of up to 40 meV per atom in the energies of their measured crystals as we scaled the cells. Such steps turned up with Be, Na, Mg, K, Ca, Cr, Mn, Fe, Co, Ni, Rb, Sr, Tc, Ru, Pd, In, Sn, Cs, Ba, Eu, Re, Os, Tl and Pb, though seldom with some of them. Smaller ones, of up to about 7 meV per atom, also turned up with some of the other elements, most often Mo and W.", "caveats": ["In our tests, without D4, r²SCAN made most magnetic metals' net moments too large, a few by over half. A weak moment can be several times too large, and even a large one may not be real."]}, "notes": ["In our tests, without D4, r²SCAN made most magnetic metals' net moments too large, a few by over half. A weak moment can be several times too large, and even a large one may not be real."], "values": {"volume_Å3_per_atom": 16.66, "density_g_per_cm3": 9.32, "formation_energy_eV_per_atom": 0.038, "band_gap_eV": 0.0, "magnetic_order": "antiferromagnetic", "net_spin_moment_μB_per_formula_unit": 0.0, "largest_atomic_spin_moment_μB": 1.04}, "structure": {"cell": {"a": 5.388, "c": 6.885}, "sites": [["Hf", "4a", 0, 0, 0], ["V", "8f", 0.5084, 0.25, 0.125]], "relaxed_in": "r²SCAN+D4", "starting_structure": "a measured one from the Crystallography Open Database", "before_relaxation": {"space_group": "Fd-3m", "origin_choice": 2, "cell": {"a": 7.387}, "sites": [["Hf", "8a", 0.125, 0.125, 0.125], ["V", "16d", 0.5, 0.5, 0.5]]}}, "measured": ["Measured at an unlisted temperature, in space group Fd-3m: a = 7.387 Å (Rapp and Benediktsson, Physics Letters A 74, 449, 1979; COD 1538991). The relaxed volume is 0.8% smaller. The relaxed crystal is less symmetric than the measured one: its cell's shape differs by strains of up to 6.8%, and its atoms are displaced by up to 0.04 Å."], "notes_on_the_results": {"notes": ["Relaxed HfV₂: space group I4_122, which is within 0.1 Å of space group I4_1/amd, 6 atoms in the primitive cell, 16.66 Å³ per atom, 9.32 g/cm³", "The crystal began in space group Fd-3m with 6 atoms in the primitive cell, and lost some of that symmetry.", "Neighbours: Hf has 12 V (4 at 2.91, 4 at 3.09 and 4 at 3.17 Å) and 4 Hf at 3.20 Å. V has 6 V (2 at 2.52, 2 at 2.62 and 2 at 2.70 Å) and 6 Hf (2 at 2.91, 2 at 3.09 and 2 at 3.17 Å) [icosahedron].", "Formation energy: 0.038 eV per atom, from hcp Hf (space group P6_3/mmc) and bcc V (space group Im-3m).", "Magnetism: antiferromagnetic, with no net moment. Spins are parallel out to 2.52 Å, and opposed in all of the V–V pairs at 2.62 Å and in all at 2.70 Å. The moments within atomic spheres, whose radii are about 0.4 of each atom's shortest bond and so grow with it, are V ±1.04 μB.", "This is the lowest state found from eight collinear starts. On the structure relaxed from parallel spins, rougher runs with fewer k-points give the states these energies in meV per V, by the share of V–V pairs that are opposed: half at 2.61 Å and half at 4.51 Å, −5.6; 2/3 at 2.61 Å and 2/3 at 4.51 Å, −4.0; parallel (0.8 μB on V), 0; 1/4 at 2.61 Å and half at 4.51 Å, +1.1; this order (2/3 at 2.61 Å and 1/3 at 4.51 Å), +20. With each relaxed and with the full k-points, this state lies 21 meV per V below parallel spins. The order that is lowest in the list ends 12.6 meV per V above this one. The list leaves out further states, from +10.3 up.", "This order ends lower than in the list, after a relaxation that strains the crystal by up to 6.8% and shifts atoms by up to 0.04 Å.", "Band gap (r²SCAN+D4): none, so it is a metal. The density of states at the Fermi level, averaged over about 0.1 eV, is 1.27 per eV per atom."]}, "run_times": {"this_calculation": ["r²SCAN+D4 single point, 15 runs: from 4 s (6 atoms, 7×7×7 k-mesh, light settings) to 3.9 min (12 atoms, 216 k-points, spin-polarised, light settings) on 4 vCPUs (Intel Xeon), summing to 21 min.", "r²SCAN+D4 single point, 5 runs (spin-polarised): from 27 s (6 atoms, 10×10×10 k-mesh) to 85 s (12 atoms, 216 k-points, light settings) on 16 vCPUs (Intel Xeon), summing to 4.2 min.", "r²SCAN+D4 relaxation (6 atoms, 7×7×7 k-mesh, spin-polarised, 7 steps): 2.1 min on 4 vCPUs (Intel Xeon).", "r²SCAN+D4 relaxation, 5 runs (spin-polarised): from 38 s (12 atoms, 192 k-points, 3 steps) to 2.6 min (6 atoms, 7×7×7 k-mesh, 7 steps) on 16 vCPUs (Intel Xeon), summing to 7.6 min.", "r²SCAN+D4 single point with band energies (12 atoms, 567 k-points, bands at 125 k-points, spin-polarised): 2.9 min on 16 vCPUs (Intel Xeon).", "Together these used 5.4 vCPU-hours."]}}